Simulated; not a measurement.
{"formula": "Cu2MgSnS4", "space_group": "I-42m", "property": "point defect", "of": {"defect": "Sm on Cu's site"}, "method": {"name": "r²SCAN supercell at one k-point, searched from several starting structures in PBEsol, corrected for its size, and set against HSE06's band edges, with the 4f electrons of Sm held in the core, as many as Sm³⁺ has", "program": "VASP 6.6.1, with our DFT code for the band edges and the permittivity, and pydefect 0.10.1 for the correction", "known_error": "This sort of defect wasn't checked systematically, but donors' levels deeper than 0.1 eV were 0.4 eV from measured ones on average, and anion vacancies' 0.6 eV; any level at which the 4f shell of Sm gains or loses an electron is missing, and so is any charge that needs one; formation energies were 0.5 eV off for Schottky and Frenkel pairs, nearly all in halides, and a like calculation of neutral oxygen vacancies was 0.8 eV off."}, "notes": ["Charges from +2 to 0 were calculated, in a supercell of 48 atoms whose images lie 10.3 Å apart. There, at one mean-value k-point, away from Γ, VASP relaxed eleven defect structures with PBEsol, and then, with r²SCAN, the best at each charge that the defect held. A relaxation stops, often at its first step in the second functional, once it is predicted to gain under 4 meV more in the first or 8 meV in the second, and that gain is counted. One that runs out of steps may have up to 50 meV left. The size correction (after Kumagai and Oba) uses a static permittivity of 9.9 to 10.2 by axis.", "Only the nearest neighbours are listed, so longer bonds may be left out.", "The remaining notes are on the crystal's structure and ground state.", "r²SCAN puts Cu's and Ag's filled d levels too high, so such a compound's gap is typically 0.6 to 1.1 eV too narrow, and can close."], "caution": "Some of these results are doubtful; see the notes after them.", "values": {"host_band_gap_eV": 1.48, "stable_charges": [2, 0], "further_charges_may_be_stable": true, "transition_levels": [{"charges": "+2/0", "above_valence_band_eV": 1.0, "below_conduction_band_eV": 0.48}], "formation_energy_with_fermi_level_at_valence_band_top_eV": {"+2": 1.0, "+1": 2.15, "0": 3.0}, "formation_energy_with_fermi_level_in_mid_gap_eV": 2.48, "growth_for_these_energies": {"favours_the_defect": "most", "chemical_potentials_from_elements_at_0_K_eV": {"Sm": -4.88, "Cu": -0.07}, "in_equilibrium_with": ["the phases into which the crystal would decompose, in its place", "solid SnS from the Materials Project", "solid Cu₃SnS₄ from Alexandria", "solid SmCuS₂ from the Materials Project"]}}, "structure": {"cell": {"a": 5.523, "c": 10.813}, "sites": [["Cu", "4d", 0, 0.5, 0.25], ["Mg", "2a", 0, 0, 0], ["Sn", "2b", 0, 0, 0.5], ["S", "8i", 0.2484, 0.2484, 0.3641]], "relaxed_in": "r²SCAN", "starting_structure": "a calculated one, made by putting other elements into a structure from the Materials Project or the Crystallography Open Database and relaxing it with the learned potential PET-OMat"}, "ground_state": {"method": "r²SCAN", "program": "our DFT code", "energy_above_hull_meV_per_atom": 19, "magnetic_order": "none"}, "notes_on_the_results": {"notes": ["Aligned by the mean electrostatic potential, HSE06's valence-band top lies 0.73 eV below r²SCAN's, and its conduction-band bottom 0.11 eV above r²SCAN's, whose gap is 0.64 eV with the supercell's settings. These values leave out spin–orbit coupling, which narrows the ground state's gap by 0.03 eV. Unless it is said below, a deep level stays put while those edges move, so its depth changes by that edge's shift.", "The level (+2/0) takes more than one electron at once (negative U), and there the charge +1 lies 0.15 eV higher.", "At a charge of +2, it has 4 S at 2.64 Å, where Cu had 4 S at 2.31 Å. At a charge of 0, it has 5 S at 2.64 to 2.80 Å and 1 Cu at 3.19 Å, where Cu had 4 S at 2.31 Å, and lies 0.8 Å off the site, and one S atom has moved 1.0 Å towards the defect's site.", "The competing phases have Sm only as trivalent, so a real phase with another valence could raise the defect's least cost. These energies put the crystal 19 meV per atom above its competing phases of other formulas, which is within the functional's error, so it is taken as level with them, which narrows the chemical potentials' range or fixes them.", "At a charge of 0 the defect can capture a hole from the valence-band top, which frees 0.85 eV. Its luminescence isn't settled, since with the atoms held the charge of +1 didn't stay on the defect, so these numbers are only for information. The atoms then move, by 4.5 amu^½ Å in mass-weighted distance, and give 0.28 eV to phonons, so the emission peaks at 0.58 eV. By the forces that set off that motion, the phonons' mean energy is 18 meV, and so the Huang–Rhys factor is 15. That makes the band 0.17 eV wide at half its height in the cold, and 0.29 eV at 300 K. The two states' parabolas cross 0.30 eV up, which is the classical barrier to capture without light. Any error in HSE06's gap passes into these energies. This capture is at the level (+1/0), 0.85 eV above the valence-band top and 0.63 eV below the conduction-band bottom. That isn't among the levels above, since the state at a charge of +1 misses being stable by 0.15 eV where it comes nearest. In that state, with one unpaired electron and 55% of the atoms' spin on one Sn and two S, it has 4 S at 2.61 to 2.69 Å, where Cu had 4 S at 2.31 Å, and lies 0.7 Å off the site.", "The 4f electrons of Sm are held in the core, so any band edge, level or trapping that they would bring is left out. No run was made at a negative charge, since the search stops where PBEsol shows no level of the defect's own for more electrons, so such a state isn't ruled out.", "These further numbers aren't settled. At a charge of +1 the search for a trapped electron found one that is bound by 0.46 eV, but only 24% of it lies on its leading atom. The distortion that traps the electron costs 0.41 eV, so that its light would peak at 0.60 eV."]}, "run_times": {"this_property": ["Our DFT code, HSE06 single point with band energies (8 atoms, 5×5×5 k-mesh, bands at 1 k-point): 47 s on 16 vCPUs (AMD EPYC).", "Our DFT code, r²SCAN single point with band energies (8 atoms, 147 k-points, bands at 4 k-points): 9 s on 4 vCPUs (AMD EPYC).", "Our DFT code, r²SCAN DFPT Γ-point phonons, permittivity and Born charges with their ground state (8 atoms, 245 k-points, 980-point k-mesh for the density and further k-points of its own for the field's response): 80 s on 16 vCPUs (AMD EPYC).", "pydefect, finite-size charge corrections, 15 runs: 1 to 3 s each on 4 vCPUs, summing to 31 s.", "Its runs, timed or not, include those on the perfect crystal, and any on an element, but not those behind its hull of competing phases."]}}